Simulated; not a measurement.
{"formula": "Rh2IrAl3", "space_group": "P4/mmm", "property": "plasma frequency and Fermi velocity", "method": {"name": "r²SCAN", "program": "The DFT code and BoltzTraP2 26.3.1", "known_error": "In our tests on 28 metals, its plasma frequencies missed the measured ones by 13% in the median and were mostly too high, most of all in the magnets Fe and FeSn, at 1.7 and 2.6 times the measured."}, "notes": ["BoltzTraP2 interpolated the bands from 4140 irreducible k-points. The sums over the Fermi surface are at 300 K, without spin–orbit coupling. The plasma frequency is Drude's, unscreened. All electrons are taken to have one mean free path λ, which isn't calculated. Correlations that make electrons heavier are left out."], "values": {"plasma_frequency_eV": 4.34, "rms_fermi_velocity_1e5_m_per_s": 6.82, "resistivity_times_mean_free_path_1e-16_ohm_m2": 20.8}, "structure": {"cell": {"a": 2.981, "c": 8.956}, "sites": [["Rh", "2g", 0, 0, 0.3341], ["Ir", "1a", 0, 0, 0], ["Al", "1d", 0.5, 0.5, 0.5], ["Al", "2h", 0.5, 0.5, 0.1689]], "relaxed_in": "r²SCAN", "starting_structure": "a calculated one from the Alexandria database"}, "ground_state": {"method": "r²SCAN", "program": "dft", "energy_above_hull_meV_per_atom": 1, "magnetic_order": "none"}, "notes_on_the_results": {"notes": ["On their own k-mesh, these sums have 0.21 states per eV and atom at the Fermi level.", "The resistivity times λ is 19.8 × 10⁻¹⁶ Ω m² in the ab plane and 23.0 along c, with a harmonic mean of 20.8."]}, "run_times": {"this_property": ["r²SCAN single point with band energies, 6 runs (6 atoms, 588 k-points): from 9 s (bands at 105 k-points) to 13 s (bands at 320 k-points) on 4 vCPUs (AMD EPYC), summing to 67 s.", "r²SCAN single point with band energies, 4 runs (6 atoms, 588 k-points): from 6 s (bands at 576 k-points) to 15 s (bands at 1,496 k-points) on 16 vCPUs (AMD EPYC), summing to 39 s.", "BoltzTraP2, band interpolation and Boltzmann transport, 4 runs (6 atoms): from 7 s (4 bands, 105 irreducible k-points) to 28 s (4 bands, 1,496 irreducible k-points) on 4 vCPUs (AMD EPYC), summing to 55 s.", "BoltzTraP2, band interpolation and Boltzmann transport (6 atoms, 5 bands, 4,140 irreducible k-points): 3.4 min on 32 vCPUs (AMD EPYC).", "Together these used 2.1 vCPU-hours."]}}